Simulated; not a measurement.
{"formula": "Zr6Rh7Al16", "space_group": "Fm-3m", "property": "electron–phonon coupling and superconductivity", "method": {"name": "An attempt at harmonic phonons and their coupling to the electrons by linear response in r²SCAN, without spin–orbit coupling", "program": "dft", "known_error": "In our tests, several metals that have been made had an imaginary phonon in PBEsol, and of the 48 that didn't, three had one in r²SCAN."}, "notes": ["The run wasn't on the structure given, but on the one to which it relaxes again in r²SCAN without moments."], "caution": "The crystal's structure or ground state is in some doubt; see the notes after the results.", "values": {"electron_phonon_coupling_lambda": null, "superconducting_temperature_K": null}, "structure": {"cell": {"a": 12.273}, "sites": [["Zr", "24e", 0.3102, 0, 0], ["Rh", "4a", 0, 0, 0], ["Rh", "24d", 0, 0.25, 0.25], ["Al", "32f", 0.1195, 0.1195, 0.1195], ["Al", "32f", 0.3355, 0.3355, 0.3355]], "relaxed_in": "r²SCAN", "starting_structure": "a calculated one from the Materials Project"}, "ground_state": {"method": "r²SCAN", "program": "dft", "energy_above_hull_meV_per_atom": 0, "magnetic_order": "ferromagnetic", "kind_of_order_is_decided_in_this_method": false}, "notes_on_the_results": {"notes": ["No value is given. The ground state has moments, which a run in PBEsol didn't keep, and this calculation is of the crystal without them.", "In r²SCAN it has an imaginary harmonic phonon, of 7.8i meV at q = (1, 0, 0) in the reciprocal axes of the cell that is given. The crystal may distort, or be held by its atoms' own motion, or the functional may be wrong. In that phonon, Zr has 67% of the atoms' mean square displacement, Al 22% and Rh 11%. Of the mean square motion between Zr and its nearest neighbours (Al), 17% is along the bonds and the rest across them.", "The remaining notes are on the crystal's structure and ground state.", "The magnetic order is undecided, since a rougher run with opposed spins, which are slight within the atomic spheres, ended near or below parallel spins and wasn't followed up. DFT often gives a metal weak moments that the real one lacks, so this one's may not be real."]}, "run_times": {"this_property": ["r²SCAN single point (29 atoms, 3×3×3 k-mesh): 14 s on 4 vCPUs (Intel Xeon).", "r²SCAN single point (29 atoms, 6×6×6 k-mesh): 15 s on 16 vCPUs (Intel Xeon).", "r²SCAN relaxation (29 atoms, 5×5×5 k-mesh, 4 steps): 11 s on 16 vCPUs (Intel Xeon).", "r²SCAN DFPT electron–phonon coupling with its ground state, Boltzmann resistivity and Eliashberg equations, stopped early after an imaginary phonon (29 atoms, 108 k-points, 4-point q-mesh): 3.9 min on 60 vCPUs (Intel Xeon).", "Together these used 4.0 vCPU-hours."]}}